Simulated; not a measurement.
{"property": "core-level binding energies and their shifts (XPS)", "surface": "bare CoSi₂(111), ending in a Si–Co–Si trilayer", "species": "Ti(OMe)4 (tetramethoxotitanium), adsorbed whole. Its Ti is bonded to 1 Co of the surface; 3 of its O are each bonded to 1 Si of the surface.", "structure_from": "r²SCAN+rVV10 in our DFT code relaxed it, after a search with a learned potential. It's the lowest structure found in which the adsorbate stays whole, and its reactions, which may lead lower, weren't searched for. In that functional it lies at -2.90 eV from the clean slab and the free adsorbate.", "series": ["Core levels after adsorption of compounds of Ti on bare CoSi₂(111), ending in a Si–Co–Si trilayer, changing the ligands", "Core levels after adsorption of Ti(OMe)4 on bare silicides and aluminides, changing the compound"], "slab": "The slab was cut from the bulk crystal, with 3 Si–Co–Si trilayers. The lowest is held at the bulk's places. Here its cell has 54 Si, 27 Co, Ti, 4 C, 4 O and 12 H in all, on 1.10 nm², which makes 0.91 of the added species per nm².", "definition": "A binding energy is the energy that takes one electron out of that atom's core shell, with the other electrons relaxed and the nuclei held, as in the main line of an X-ray photoelectron spectrum (XPS). It counts from the Fermi level. For a shift from a gas, the clean face's work function is added. A shift is this line less the other, so that a positive one is a higher binding energy. Its initial-state part is the change in the depth of the shell's Kohn–Sham level without a hole, and its final-state part is the rest, which is negative where the hole is better screened. Satellites, multiplets and vibrations are left out.", "method": "Plane-wave PAW DFT in VASP 6.6.1, in r²SCAN, RPBE and PBEsol, all on that one structure, with a cutoff of 450 eV, real-space projectors, Gaussian smearing of 0.15 eV, a shifted 3×3 mesh, and the Coulomb kernel cut off across the vacuum. The PAW files are Si_GW, Co, Ti_sv, C, O and H. Each energy is the difference of two self-consistent total energies, with and without the hole (ΔSCF). The hole is spherical and has no spin, and the rest of the core is frozen. The runs have no spin. The electron goes to the Fermi level. Our own classical correction, for a charge and its mirror image with the calculated dipole, takes out the repulsion of the hole's periodic images. Charges are Bader's, from critic2, and count the hole's own. They're only a rough guide to a shift, since a hole makes its atom's basin swell, and the border between two atoms of one element moves easily. So a species' gain of Bader electrons overstates what the hole draws from the slab, most of all where its atom is bonded to the surface. A bond here is a distance within about 0.4 Å of the sum of two covalent radii.", "scale": "The calculation gives only differences, so each functional is made to match one measured line of each element, which no shift depends on: Ti 2p3/2 at 453.8 eV from the Fermi level in titanium (as given by the X-Ray Data Booklet); O 1s at 539.9 eV in H2O gas (as given by Ozaki et al., 2016); C 1s at 290.84 eV in CH4 gas (as given by Wang and Chong, 2025); Co 2p3/2 at 778.06 eV from the Fermi level in CoTe₂ (as given by Shelke et al., 2025); Si 2p3/2 at 107.1 eV in SiH4 gas (our estimate from the 107.3 eV that Ozaki et al., 2016 give for Si 2p, which we take for the doublet's centre).", "known_errors": "Our lab check was on faces of metals, clean and with atoms or small molecules. r²SCAN missed 19 measured shifts of the substrate's own top atoms by 0.07 eV on average, or 20% of their mean size (RPBE by 0.06 eV and PBEsol by 0.06 eV), and by 0.1 at most, and had the right sign in 15 of the 15 of 0.2 eV or more. It missed 34 binding energies by 0.20 eV on average, or 0.05% (RPBE by 0.26 eV and PBEsol by 0.27 eV), and by 0.7 at most. In a change of those from one species or surface to another it missed by 0.29 eV, or 23% of the changes' mean size. That met our own marks. It had no case like this one, with such a species on this sort of substrate, so these values' errors may be larger. A transition metal's own line in a compound is less sure: r²SCAN missed 6 measured shifts of Ti, Cr, Fe and Co between gases by 0.45 eV on average, or 18% (HSE06 by 0.30 eV). The scale of Ti and Co is set in a metallic crystal, and carries over to other materials less well. On such scales r²SCAN's binding energies of gases were off from measurements by -0.1 to +0.1 eV for Sn, -1.2 to -0.3 eV for Ti, -1.1 to -0.3 eV for Cr, +0.3 to +0.4 eV for Fe and +0.2 to +0.9 eV for Co (at most 0.3%), and no other element was tested. A distance between such a line and another element's has that error too, and shifts between like compounds should be surer. On the molecules by which we chose the PAW files, r²SCAN's shifts differed on average from those of all-electron PySCF, whose whole core relaxes, by 0.09 eV for Ti (3%; 3 molecules; 0.10 eV in the final-state part alone), 0.03 eV for O (2%; 8 molecules; 0.05 eV in the final-state part alone), 0.05 eV for C (1%; 10 molecules; 0.03 eV in the final-state part alone), 0.04 eV for Co (5%; 2 molecules; 0.17 eV in the final-state part alone) and 0.18 eV for Si (7%; 6 molecules; 0.11 eV in the final-state part alone). In tests on Al, Cu or Ru, a line moved by 0.02 eV on average and 0.07 at most with the holes twice as far apart, at the same coverage (6 holes, in PBEsol); by 0.01 eV on average and 0.02 at most with a finer k-mesh (6 holes, in PBEsol); by 0.04 eV on average and 0.14 at most with a cutoff of 600 eV and exact projectors (6 holes, in r²SCAN). At the top of a tall species the holes' distance moved one by 0.11 eV. No thicker slab of a metal was tested. No shift of a surface species from a free molecule was checked against measurements, and such a one also has the error of the face's vacuum level. The lines are for this coverage, and include the field of the species in the other cells. In three PBEsol tests outside metals, a quarter of the coverage moved a line by 0.14 to 0.37 eV, or 14 to 27% of the species' change to the vacuum level. A line also depends on its structure: bonds 0.02 Å shorter moved one molecule's Hf 4f by 0.22 eV.", "substrate": {"about": "Its own lines are of a hole in a supercell of 81 atoms of the bulk crystal, at the slab's calculated lattice. The scales' crystals have lattices of their own, so even a pure metal's line can differ a little from the one that sets its scale.", "binding_energy_eV": {"Co 2p3/2": {"r²SCAN": 778.54, "RPBE": 778.61, "PBEsol": 778.59}, "Si 2p3/2": {"r²SCAN": 99.39, "RPBE": 99.5, "PBEsol": 99.58}}, "clean_face's_work_function_eV": {"r²SCAN": 5.29, "RPBE": 5.06, "PBEsol": 5.2}, "work_function_with_the_species_in_r²SCAN_eV": 3.15}, "lines": [{"line": "Ti 2p3/2", "atom": "Ti1", "which_is": "Ti in Ti(OMe)4, bonded to 4 O, and to Co of the surface", "atoms_like_it_with_itself": 1, "bond_lengths_ang": {"O": [1.83, 1.96, 1.96, 1.96], "surface Co": [2.48]}, "height_over_the_clean_face's_outermost_heavy_atom_ang": 1.8, "doubt": "So cases with and without spin compare poorly.", "binding_energy_eV": {"RPBE": 455.77, "PBEsol": 455.76}, "shifts": [{"from": "free Ti(OMe)4's Ti bonded to 4 O", "eV": {"RPBE": -1.54, "PBEsol": -1.35}, "initial-state_part_in_r²SCAN_eV": 2.46, "final-state_part_in_r²SCAN_eV": -3.94}], "in_r²SCAN": {"bader_charge_without_and_with_the_hole_e": [2.02, 1.69], "species'_gain_of_bader_electrons_with_the_hole": 1.21, "correction_for_the_hole's_images_already_included_eV": 0.0}}, {"line": "O 1s", "atom": "O2", "which_is": "O in Ti(OMe)4, bonded to C and Ti, and to Si of the surface", "atoms_like_it_with_itself": 3, "bond_lengths_ang": {"C": [1.44], "Ti": [1.96], "surface Si": [1.78]}, "height_over_the_clean_face's_outermost_heavy_atom_ang": 1.7, "binding_energy_eV": {"r²SCAN": 532.83, "RPBE": 532.76, "PBEsol": 532.92}, "shifts": [{"from": "free Ti(OMe)4's O bonded to C and Ti", "eV": {"r²SCAN": 1.22, "RPBE": 1.04, "PBEsol": 1.12}, "initial-state_part_in_r²SCAN_eV": 3.43, "final-state_part_in_r²SCAN_eV": -2.21}], "in_r²SCAN": {"bader_charge_without_and_with_the_hole_e": [-1.36, -0.84], "species'_gain_of_bader_electrons_with_the_hole": 0.52, "correction_for_the_hole's_images_already_included_eV": -0.01}}, {"line": "C 1s", "atom": "C3", "which_is": "C in Ti(OMe)4, bonded to 3 H and O", "atoms_like_it_with_itself": 4, "bond_lengths_ang": {"H": [1.09, 1.09, 1.09], "O": [1.44]}, "height_over_the_clean_face's_outermost_heavy_atom_ang": 2.7, "binding_energy_eV": {"r²SCAN": 286.6, "RPBE": 286.51, "PBEsol": 286.49}, "shifts": [{"from": "free Ti(OMe)4's C bonded to 3 H and O", "eV": {"r²SCAN": -0.06, "RPBE": -0.27, "PBEsol": -0.21}, "initial-state_part_in_r²SCAN_eV": 2.14, "final-state_part_in_r²SCAN_eV": -2.2}], "in_r²SCAN": {"bader_charge_without_and_with_the_hole_e": [0.41, -0.65], "species'_gain_of_bader_electrons_with_the_hole": 0.58, "range_of_the_like_atoms'_initial-state_shifts_from_this_one_eV": [0.0, 0.14], "correction_for_the_hole's_images_already_included_eV": -0.03}}, {"line": "O 1s", "atom": "O4", "which_is": "O in Ti(OMe)4, bonded to C and Ti", "atoms_like_it_with_itself": 1, "bond_lengths_ang": {"C": [1.39], "Ti": [1.83]}, "height_over_the_clean_face's_outermost_heavy_atom_ang": 3.6, "doubt": "With a hole in every cell the work function is under 2 eV, so the species probably draws too many electrons. In one such test, putting the holes twice as far apart cut those by 30%, and the line by 0.11 eV.", "binding_energy_eV": {"r²SCAN": 531.59, "RPBE": 531.52, "PBEsol": 531.72}, "shifts": [{"from": "free Ti(OMe)4's O bonded to C and Ti", "eV": {"r²SCAN": -0.01, "RPBE": -0.19, "PBEsol": -0.07}, "initial-state_part_in_r²SCAN_eV": 2.2, "final-state_part_in_r²SCAN_eV": -2.21}], "in_r²SCAN": {"bader_charge_without_and_with_the_hole_e": [-1.15, -0.7], "species'_gain_of_bader_electrons_with_the_hole": 0.75, "correction_for_the_hole's_images_already_included_eV": -0.11}}, {"line": "Co 2p3/2", "atom": "Co5", "which_is": "surface Co bonded to 7 Si, and to Ti of the species", "atoms_like_it_with_itself": 1, "bond_lengths_ang": {"Si": "2.27 to 2.34", "species Ti": [2.48]}, "height_over_the_clean_face's_outermost_heavy_atom_ang": -0.7, "binding_energy_eV": {"r²SCAN": 778.85, "RPBE": 778.88, "PBEsol": 778.86}, "shifts": [{"from": "the substrate's own line", "eV": {"r²SCAN": 0.31, "RPBE": 0.28, "PBEsol": 0.27}, "initial-state_part_in_r²SCAN_eV": 0.31, "final-state_part_in_r²SCAN_eV": 0.0}], "in_r²SCAN": {"bader_charge_without_and_with_the_hole_e": [-1.42, -1.12], "correction_for_the_hole's_images_already_included_eV": 0.0}}, {"line": "Si 2p3/2", "atom": "Si6", "which_is": "surface Si bonded to 3 Co and 3 Si, and to O of the species", "atoms_like_it_with_itself": 3, "bond_lengths_ang": {"Co": [2.26, 2.26, 2.27], "Si": [2.57, 2.57, 2.57], "species O": [1.78]}, "height_over_the_clean_face's_outermost_heavy_atom_ang": -0.1, "binding_energy_eV": {"r²SCAN": 99.73, "RPBE": 99.79, "PBEsol": 99.86}, "shifts": [{"from": "the substrate's own line", "eV": {"r²SCAN": 0.34, "RPBE": 0.29, "PBEsol": 0.28}, "initial-state_part_in_r²SCAN_eV": 0.27, "final-state_part_in_r²SCAN_eV": 0.07}], "in_r²SCAN": {"bader_charge_without_and_with_the_hole_e": [1.02, 0.16], "correction_for_the_hole's_images_already_included_eV": 0.0}}], "agreement_of_the_functionals": {"shifts_whose_sign_they_agree_on": 4, "shifts_whose_sign_they_disagree_on": 0, "other_shifts_within_0.1_eV_of_zero_in_one_or_more": 2, "their_mean_span": "0.14 eV, or 24% of the shifts' mean size"}, "clean_face's_top_atoms'_binding_energies_in_r²SCAN_eV": ["Si bonded to 3 Co and 3 Si, 0.0 Å deep: 98.54", "Co bonded to 7 Si, 0.7 Å deep: 778.24", "Si bonded to 4 Co and 3 Si, 1.4 Å deep: 99.23", "Si bonded to 4 Co, 2.9 Å deep: 99.33"], "structure": {"about": "In Å, with z along the outward normal. The atoms with lines are numbered, and the rest of the species and the slab's nearest atoms follow.", "cell_ang": [[11.259, 0.0, 0.0], [-5.629, 9.75, 0.0], [0.0, 0.0, 24.0]], "atoms": ["Ti1 0.00 0.00 0.00", "O2 1.69 -0.99 -0.10", "C3 -2.60 -1.53 0.88", "O4 0.00 0.00 1.83", "Co5 0.00 0.00 -2.48", "Si6 1.89 -1.09 -1.86", "O -1.70 -0.97 -0.10", "H -2.31 -1.15 1.85", "H -3.62 -1.22 0.62", "H -2.52 -2.62 0.84", "C 2.63 -1.48 0.88", "H 2.84 -2.53 0.64", "H 2.16 -1.39 1.86", "H 3.54 -0.89 0.81", "C -0.02 3.02 0.88", "O 0.01 1.96 -0.10", "H 0.14 2.57 1.86", "H -0.98 3.52 0.82", "H 0.78 3.72 0.64", "C -0.01 -0.03 3.23", "H -0.75 0.68 3.62", "H 0.97 0.25 3.62", "H -0.26 -1.03 3.59", "Si 0.00 2.19 -1.86", "Si -1.89 -1.10 -1.86", "Co 1.88 -3.25 -2.53", "Co 3.75 0.00 -2.53", "Si 1.88 1.09 -3.23", "Si -1.88 1.08 -3.23", "Si 0.00 -2.18 -3.23", "Si 0.00 0.00 -4.82", "Si 3.78 -2.18 -3.23", "Si 5.63 -1.06 -1.83", "Si -3.73 -4.35 -1.83", "Si 3.73 -4.35 -1.83", "Co 1.88 3.25 -2.53", "Co -3.76 0.00 -2.53", "Co -1.88 3.25 -2.53", "Co -1.88 -3.25 -2.53"]}, "run_times": ["the ground state of a slab in VASP, in PBEsol and then RPBE and then r²SCAN (102 atoms): 1,635 s on 16 vCPUs (AMD EPYC).", "a core hole of a slab in VASP, in PBEsol and then RPBE and then r²SCAN, 6 runs (102 atoms): 2,073 to 4,744 s each on 16 vCPUs (AMD EPYC, Intel Xeon)."]}